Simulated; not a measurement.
{"formula": "CsNa8B21O36", "space_group": "I-4", "property": "point defect", "of": {"defect": "Cs vacancy"}, "method": {"name": "r²SCAN supercell at one k-point, searched from several starting structures in PBEsol, corrected for its size, and set against HSE06's band edges", "program": "VASP 6.6.1, with our DFT code for the band edges and the permittivity, and pydefect 0.10.1 for the correction", "known_error": "This sort of defect wasn't checked systematically, but donors' levels deeper than 0.1 eV were 0.4 eV from measured ones on average, and anion vacancies' 0.6 eV, and localised holes were up to 0.8 eV too deep; formation energies were 0.5 eV off for Schottky and Frenkel pairs, nearly all in halides, and a like calculation of neutral oxygen vacancies was 0.8 eV off."}, "notes": ["Charges from +1 to −1 were calculated, in a supercell of 132 atoms whose images lie 11.1 Å apart. There, at one mean-value k-point, away from Γ, VASP relaxed five defect structures with PBEsol, and then, with r²SCAN, the best at each charge that the defect held. A relaxation stops, often at its first step in the second functional, once it is predicted to gain under 4 meV more in the first or 8 meV in the second, and that gain is counted. One that runs out of steps may have up to 50 meV left. The size correction (after Kumagai and Oba) uses a static permittivity of 7.7 to 8.4 by axis.", "The remaining notes are on the crystal's structure and ground state.", "The gap in r²SCAN is typically 20 to 30% too narrow, by our tests."], "caution": "Some of these results are doubtful; see the notes after them.", "values": {"host_band_gap_eV": 6.55, "stable_charges": [0, -1], "further_charges_may_be_stable": true, "transition_levels": [{"charges": "0/-1", "above_valence_band_eV": 2.12, "below_conduction_band_eV": 4.43, "kind": "hole localised at the defect"}], "formation_energy_with_fermi_level_at_valence_band_top_eV": {"0": 1.72, "-1": 3.84}, "formation_energy_with_fermi_level_in_mid_gap_eV": 0.57, "growth_for_these_energies": {"favours_the_defect": "most", "chemical_potentials_from_elements_at_0_K_eV": {"Cs": -2.93}, "in_equilibrium_with": ["O₂ gas at 1000 K and 1 bar", "solid Na₃B₇O₁₂ from the Materials Project", "solid Cs₂Na₂B₁₀O₁₇ from the Materials Project"]}, "opposite_growth": {"chemical_potentials_from_elements_at_0_K_eV": {"Cs": -1.25}, "in_equilibrium_with": ["solid Na₂B₄O₇ from the Materials Project", "solid Cs₂Na₂B₁₀O₁₇ from the Materials Project", "solid B₆O from the Materials Project"], "adds_to_formation_energy_eV": 1.68}, "unpaired_electrons": {"0": 1, "-1": 0}, "capture_of_a_carrier": {"charge_before": 0, "captures": "electron", "zero_phonon_line_eV": 4.43, "relaxation_energy_eV": 1.67, "mean_phonon_energy_meV": 115, "huang_rhys_factor": null, "classical_barrier_to_nonradiative_capture_eV": 1.14, "emission_peak_if_radiative_eV": 2.76, "emission_width_at_300_K_eV": 1.04}}, "structure": {"cell": {"a": 15.045, "c": 6.599}, "sites": [["Cs", "2a", 0, 0, 0], ["Na", "8g", 0.1025, 0.3925, 0.9528], ["Na", "8g", 0.1734, 0.2119, 0.262], ["B", "2c", 0, 0.5, 0.25], ["B", "8g", 0.0177, 0.7851, 0.4811], ["B", "8g", 0.0463, 0.7374, 0.8413], ["B", "8g", 0.0878, 0.6135, 0.0722], ["B", "8g", 0.1044, 0.2131, 0.7226], ["B", "8g", 0.1182, 0.7688, 0.1728], ["O", "8g", 0.0258, 0.4225, 0.3735], ["O", "8g", 0.0414, 0.8021, 0.2892], ["O", "8g", 0.0501, 0.2436, 0.8709], ["O", "8g", 0.0559, 0.6407, 0.8878], ["O", "8g", 0.0708, 0.1952, 0.5305], ["O", "8g", 0.0722, 0.7503, 0.626], ["O", "8g", 0.1034, 0.7909, 0.9629], ["O", "8g", 0.1286, 0.6708, 0.2031], ["O", "8g", 0.193, 0.2024, 0.7541]], "relaxed_in": "r²SCAN", "starting_structure": "a calculated one from the Open Quantum Materials Database"}, "ground_state": {"method": "r²SCAN", "program": "our DFT code", "energy_above_hull_meV_per_atom": 0, "magnetic_order": "none"}, "notes_on_the_results": {"notes": ["Aligned by the mean electrostatic potential, HSE06's valence-band top lies 0.90 eV below r²SCAN's, and its conduction-band bottom 0.18 eV above r²SCAN's, whose gap is 5.48 eV with the supercell's settings. Unless it is said below, a deep level stays put while those edges move, so its depth changes by that edge's shift.", "At the level (0/−1) the hole is localised on a single O (one with 2 B and 1 Na neighbours). Its energy is taken from the orbital that it empties, in the distorted cell with that orbital filled, since r²SCAN would spread it out, and moves with the valence-band top from r²SCAN to HSE06. It isn't known whether the defect can turn positive, since no starting structure put a second hole into the first one's distortion.", "At a charge of −1, its 12 nearest O (at first 3.52 to 3.84 Å away) move about 0.05 Å outwards, and its 12 nearest B (at first 4.01 to 4.15 Å away) move by under 0.05 Å on average. At a charge of 0 the defect has the localised hole. 83% of its orbital is on one O. The O's 2 bonds to B, of 1.42 Å, lengthen by between 0.12 and 0.15 Å, and its bond to Na, of 2.24 Å, lengthens by 0.20 Å.", "At a charge of 0 the defect can capture an electron from the conduction-band bottom, which frees 4.43 eV. The atoms then move, by 6.0 amu^½ Å in mass-weighted distance, and give 1.67 eV to phonons, so the emission peaks at 2.76 eV. Of that relaxation, 0.46 eV is the correction for the cell's size, mostly for the ions' polarisation beyond it. The motion and its forces are only those within the cell. By the forces that set off that motion, the phonons' mean energy is 115 meV, and so the Huang–Rhys factor is 15. That makes the band 1.03 eV wide at half its height in the cold, and 1.04 eV at 300 K. The two states' parabolas cross 1.1 eV up, which is the classical barrier to capture without light. Any error in HSE06's gap passes into these energies. Stiff modes rule the phonons' mean energy, and far softer ones the atoms' motion, so that Huang–Rhys factor can't be trusted. In our tests in GaN, this method's emission peaks were 0.15 to 0.9 eV too low.", "By this method a hole also traps itself in the perfect crystal, by 1.43 eV, so no more than the rest of its depth binds it to the defect.", "O₂ is taken as no richer than at 1000 K and 1 bar, and all else is at 0 K. With the Fermi level less than 2.71 eV below the conduction-band bottom its energy is below zero, so it would form until it had pushed the Fermi level back.", "HSE06 often makes so wide a gap too narrow, by a few tenths of an eV or, in the widest, by over 2 eV, so levels may lie further from one edge or both than is given, and one just inside the true gap may be missed. The edges' error also passes into the formation energies of charged states, and of those with a shallow or localised carrier."]}, "run_times": {"this_property": ["Our DFT code, r²SCAN single point (66 atoms, 24 k-points): 8 s on 16 vCPUs (AMD EPYC).", "Our DFT code, HSE06 single point (66 atoms, 3×3×3 k-mesh): 4.5 min on 32 vCPUs (Intel Xeon).", "Our DFT code, r²SCAN single point with band energies (66 atoms, 24 k-points, bands at 4 k-points): 14 s on 16 vCPUs (AMD EPYC).", "Our DFT code, r²SCAN DFPT Γ-point phonons, permittivity and Born charges with their ground state (66 atoms, 24 k-points): 1.9 h on 16 vCPUs (AMD EPYC).", "pydefect, finite-size charge corrections, 14 runs: 2 to 5 s each on 4 vCPUs, summing to 38 s.", "Its runs, timed or not, include those on the perfect crystal, and any on an element, but not those behind its hull of competing phases."]}}